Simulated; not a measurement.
{"formula": "SrMgSn2", "space_group": "Pnma", "property": "orbital make-up of the electronic states", "method": {"name": "r²SCAN, with Löwdin's projections of the states", "program": "our DFT code", "known_error": "In our tests on 61 crystals, our DFT code and VASP agreed within 0.05 eV on a centre and 1 point on a share nine times in ten, but another choice of orbitals often changes a share by 10 to 60% of itself, and typically moves a centre by 0.1 eV, or by 0.3 for an early metal's d and 0.7 for a metal's p."}, "notes": ["Our DFT code projects the states on free atoms' orbitals, made orthogonal by Löwdin's method, and our own script averages over energy, so counts and shares are approximate.", "A shell's centre is the mean energy of the middle 80% of its filled states, over all its element's atoms, and its marks are the means around their 10% and 90% points. Its count includes its share of the bonds, so a formally empty shell has one too.", "Energies are from the Fermi level, and states are counted down to −17 eV. A shell may have gaps between its marks, so its centre is a mean and needn't be a level. Weight in a distant band can pull a mark far out, and the centre too.", "Densities of states are of both spins, and are converged to about 5%, except beside narrow peaks and in dips. Those at the Fermi level are averaged over about 0.1 eV, so beside a steep edge they take in its tail.", "The rest of the states lies in shells that aren't named, such as most elements' outer s, or in no orbital, as between the atoms. Most metals' empty p shells aren't projected on, so their neighbours' counts and shares take in part of that weight.", "The empty d shell of Sr is projected on for the shares, and not for the counts.", "The d shell of Sr is wide enough to take in part of the neighbours' states, so its weight at the Fermi level can be too high.", "These states are calculated without spin–orbit coupling, which would split Sn 5p."], "structure": {"cell": {"a": 8.343, "b": 4.679, "c": 12.256}, "sites": [["Sr", "4c", 0.1491, 0.25, 0.1331], ["Mg", "4c", 0.0133, 0.25, 0.6431], ["Sn", "4c", 0.156, 0.25, 0.8495], ["Sn", "4c", 0.1704, 0.25, 0.4339]], "relaxed_in": "r²SCAN", "starting_structure": "a calculated one from the Alexandria database"}, "values": {"filled_shells": {"Sn 5s": {"electrons_per_atom": 1.6, "centre_eV": -7.78, "lower_mark_eV": -9.7, "upper_mark_eV": -3.8}, "Sn 5p": {"electrons_per_atom": 3.5, "centre_eV": -2.67, "lower_mark_eV": -5.9, "upper_mark_eV": -1.0}}, "states_at_the_fermi_level_per_eV_per_atom": 0.19, "mean_states_per_eV_per_atom_in_ranges_from_the_fermi_level": {"−1.5 to 0 eV": 0.3, "−0.3 to 0 eV": 0.18, "0 to 0.3 eV": 0.21, "0 to 1.5 eV": 0.45}, "shares_at_the_fermi_level_percent": {"Sn 5p": 53, "Sr 4d": 23, "Sn 5s": 14, "the rest": 10}, "states_at_the_fermi_level_per_eV_per_atom_of_its_element": {"Sr 4d": 0.18, "Sn 5s": 0.053, "Sn 5p": 0.21}}, "ground_state": {"method": "r²SCAN", "program": "our DFT code", "energy_above_hull_meV_per_atom": 69, "magnetic_order": "none"}, "notes_on_the_results": {"notes": ["Within 1.5 eV of the Fermi level the density of states, per eV and atom and averaged over about 0.1 eV, is highest (0.69) at +0.55 eV. It stays above half of that from +0.28 to +1.03 eV. Within 1.5 eV of the Fermi level it is lowest (0.17) at −0.20 eV."]}, "run_times": {"this_property": ["Our DFT code, r²SCAN single point with density of states, 2 runs (16 atoms, 120 k-points, 672-point k-mesh for the density of states): 42 to 49 s each on 16 vCPUs (AMD EPYC).", "Of these, the runs added for the analysis of the shells (methods run: r²SCAN) used 13 vCPU-minutes.", "Of these, the runs added for the analysis of the Fermi level (methods run: r²SCAN) used 11 vCPU-minutes.", "A calculation may also rest on runs that weren't added for it."]}}